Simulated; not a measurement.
{"formula": "Ti2VO2(PO4)2", "space_group": "P2_1/c", "property": "dielectric response", "method": {"name": "r²SCAN+U (U = 1.4 eV on Ti and 1 eV on V) finite displacements for the vibrations and the Born charges, by forces and Berry phases, and HSE06 perturbation theory for the electronic permittivity, at 0 K, in its magnetic order", "program": "dft", "known_error": "In our tests of this method on magnetic insulators in which HSE06 gave a value, most of them with a U, the electronic permittivity was typically 5% from the measured one (12 crystals, whose mean errors reached 10%), and the static one typically 7% (15, many measured at room temperature, whose mean errors reached 21%)."}, "notes": ["Perturbation theory here doesn't take r²SCAN with spin, so the electronic permittivity is HSE06's, on the same structure.", "The indices and the reflectance, at normal incidence, hold well below the gap and above the vibrations, and the polarisability is by Clausius and Mossotti's relation. A single permittivity is a mean over directions, and the single index and the reflectance follow from the mean electronic permittivity. The principal indices are listed lowest first, and the birefringence is their spread.", "Tensors have x along a and y in the plane of a and b, and a Born tensor is that of the atom at its site's listed position, with a row for each direction of the field. An element's sites are numbered in the structure's order.", "The listed frequencies are harmonic, at Γ and transverse, with each degenerate set given once. Stability away from Γ wasn't calculated.", "The remaining notes are on the crystal's structure and ground state.", "In our tests on oxides, the gap in r²SCAN with a U missed measured ones by 0.5 eV on average, and was about as often too wide as too narrow.", "r²SCAN+U can choose the wrong magnetic order, or give one to a crystal that really has none."], "caution": "Some of these results are doubtful; see the notes after them.", "structure": {"cell": {"a": 7.377, "b": 7.442, "c": 7.334, "beta": 119.29}, "sites": [["Ti", "4e", 0.2658, 0.2239, 0.7901], ["V", "2a", 0, 0, 0], ["P", "4e", 0.2476, 0.6221, 0.9982], ["O", "4e", 0.0589, 0.7482, 0.909], ["O", "4e", 0.2224, 0.0041, 0.3201], ["O", "4e", 0.2309, 0.1621, 1.0026], ["O", "4e", 0.2598, 0.5101, 0.1786], ["O", "4e", 0.4419, 0.7374, 0.0744]], "relaxed_in": "r²SCAN+U (U = 1.4 eV on Ti and 1 eV on V)", "starting_structure": "a guess, made by putting other elements into another crystal's structure, and relaxing or resizing it with learned potentials"}, "values": {"static_permittivity": 12.0, "electronic_permittivity": 4.16, "ionic_permittivity": 7.87, "refractive_index": 2.04, "principal_refractive_indices": [1.953, 2.009, 2.149], "birefringence": 0.196, "reflectance_below_the_gap": 0.117, "electronic_polarisability_Å3_per_formula_unit": 21.5, "static_permittivity_tensor": [[13.0, 0, -2.1], [0, 9.65, 0], [-2.1, 0, 13.4]], "electronic_permittivity_tensor": [[4.2, 0, -0.4], [0, 4.03, 0], [-0.4, 0, 4.24]], "born_charges_e": [{"site": "Ti", "mean": 5.49, "tensor": [[5.67, -0.19, -0.7], [0.39, 4.82, 0.14], [-0.6, -0.09, 5.97]]}, {"site": "V", "mean": 1.35, "tensor": [[1.1, -0.56, -0.23], [-0.51, 1.44, -0.36], [0.14, -0.32, 1.5]]}, {"site": "P", "mean": 4.65, "tensor": [[4.96, 1.12, 0.22], [0.31, 4.63, -0.45], [0.28, 0.21, 4.35]]}, {"site": "O1", "mean": -1.99, "tensor": [[-2.24, 0.56, -0.68], [0.96, -2.2, 0.28], [-0.7, 0.09, -1.54]]}, {"site": "O2", "mean": -1.97, "tensor": [[-1.13, 0.01, 0], [-0.37, -2.31, 0.48], [0.19, 0.96, -2.46]]}, {"site": "O3", "mean": -2.22, "tensor": [[-2.21, -0.02, 1.86], [-0.51, -1.09, 0.34], [1.5, -0.08, -3.36]]}, {"site": "O4", "mean": -2.2, "tensor": [[-1.56, -1.35, 0.81], [-0.69, -2.91, 1.37], [0.4, 1.2, -2.15]]}, {"site": "O5", "mean": -2.42, "tensor": [[-4.05, -1.3, -1.4], [-1.13, -1.67, -0.44], [-1.15, -0.42, -1.56]]}], "infrared_active_frequencies_cm-1": [123, 145, 149, 175, 185, 199, 214, 221, 225, 241, 250, 260, 264, 286, 296, 305, 319, 323, 342, 343, 357, 373, 386, 392, 393, 414, 439, 469, 489, 555, 576, 597, 620, 628, 630, 634, 777, 991, 991, 1014, 1021, 1039, 1049, 1105, 1112], "permittivity_that_each_adds": [0.01, 0.09, 0.0, 0.0, 0.11, 1.24, 0.0, 0.06, 0.16, 0.07, 0.19, 0.0, 0.0, 0.39, 0.0, 0.2, 0.06, 0.45, 0.0, 0.97, 0.57, 0.01, 0.05, 0.94, 0.14, 0.0, 0.08, 0.04, 0.14, 0.02, 0.08, 0.14, 0.02, 0.0, 0.07, 0.61, 0.02, 0.19, 0.07, 0.2, 0.24, 0.05, 0.07, 0.01, 0.11], "other_optical_frequencies_cm-1": [115, 122, 149, 152, 155, 176, 185, 209, 210, 230, 244, 268, 287, 295, 312, 323, 340, 350, 354, 373, 381, 391, 396, 420, 455, 481, 579, 584, 610, 617, 625, 632, 638, 784, 989, 996, 1016, 1039, 1040, 1062, 1067, 1102], "highest_polar_longitudinal_frequency_cm-1": 1230}, "ground_state": {"method": "r²SCAN+U", "program": "dft", "energy_above_hull_meV_per_atom": 0, "magnetic_order": "antiferromagnetic", "kind_of_order_is_decided_in_this_method": false}, "notes_on_the_results": {"notes": ["Of the 7.87 that the ions add to the mean permittivity, 1.24 comes from the vibration at 199 cm⁻¹ (kinetic energy 45% O, 31% V and 19% Ti), 0.97 from that at 343 cm⁻¹ (56% O, 26% Ti and 15% V) and 0.94 from that at 392 cm⁻¹ (52% Ti and 40% O). The lowest vibration that adds 0.1 or more is at 185 cm⁻¹ (63% O and 25% V), and adds 0.11. The polar vibrations' mean frequency, weighted by what each adds and taken over inverse squares, is 312 cm⁻¹. That leaves out those under 185 cm⁻¹, which together add only 0.10.", "The lowest optical vibration's kinetic energy is 90% O, and the highest one's 65% O and 35% P.", "Where the gap without exact exchange is narrow or closed, as it is here, HSE06's electronic permittivity can be far off.", "The structure's symmetry forbids piezoelectricity.", "For comparison, the crystal was relaxed again and calculated wholly in PBEsol, with a U of 2.4 eV on V. Its volume there is 0.1% smaller. Its gap on the k-mesh is then 0.91 eV. That gives a mean electronic permittivity of 5.12 and a static one of 13.3, with the lowest vibration at 114 cm⁻¹. That relaxation, and any run in PBEsol with phonons or Berry phases, count in this record's times, but not in its values.", "The remaining notes are on the crystal's structure and ground state.", "The magnetic order is undecided, since the lowest states are too close to rank with confidence.", "The gap depends on the order: in r²SCAN+U and on the same k-points, another state, with a net moment of 3.0 μB per formula unit, has a gap that is 0.06 eV narrower."]}, "run_times": {"this_property": ["r²SCAN+U finite-difference Γ-point phonons with their ground state (30 atoms, 72 k-points, spin-polarised): 61 min on 16 vCPUs (Intel Xeon).", "r²SCAN+U single point with Berry-phase polarisation, 46 runs (30 atoms, 5×5×5 k-mesh, spin-polarised): 68 s to 2.9 min each on 16 vCPUs (Intel Xeon), summing to 82 min.", "HSE06 single point (30 atoms, 3×3×3 k-mesh, spin-polarised): 96 s on 16 vCPUs (Intel Xeon).", "HSE06 DFPT permittivity and Born charges with their ground state (30 atoms, 3×3×3 k-mesh, further k-points of its own for the field's response, spin-polarised): 23 min on 32 vCPUs (Intel Xeon).", "PBEsol+U single point, 3 runs (30 atoms, spin-polarised): from 13 s (3×3×3 k-mesh) to 67 s (128 k-points) on 16 vCPUs (Intel Xeon), summing to 2.1 min.", "PBEsol+U relaxation (30 atoms, 60 k-points, spin-polarised, 6 steps): 51 s on 16 vCPUs (Intel Xeon).", "PBEsol+U single point with band energies, 2 runs (30 atoms, 5×5×5 k-mesh, spin-polarised): 70 s (bands at 30 k-points) and 94 s (bands at 184 k-points) on 16 vCPUs (Intel Xeon).", "PBEsol+U DFPT Γ-point phonons, permittivity and Born charges with their ground state (30 atoms, 72 k-points, further k-points of its own for the field's response, spin-polarised): 11 min on 16 vCPUs (Intel Xeon).", "Together these used 55 vCPU-hours."]}}